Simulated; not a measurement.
{"formula": "Ba3Cr2S6", "space_group": "R-3c", "property": "refractive index and optical absorption", "method": {"name": "r²SCAN by independent particles, moved to HSE06's gap, without excitons, local fields, phonons or spin–orbit coupling", "program": "dft", "known_error": "We have no test on magnets, and in our tests on 54 other crystals with direct gaps over 1.2 eV, it missed the refractive index measured below the gap by 3% on average."}, "notes": ["In a magnet one shift for all transitions is crude, and those within an ion's own shell, which colour many such crystals, are missing.", "HSE06 can open a false gap in a magnetic chalcogenide, pnictide or intermetallic compound of V, Cr, Fe, Co or Ni that is really a metal, or make a real gap far too wide: in one of our tests three times the measured one.", "The onsets share the error of HSE06's gap. In our tests on 44 magnetic insulators of 3d metals, HSE06 missed the measured gap, mostly an edge of absorption, by 0.7 eV on average, and was usually too wide.", "The remaining notes are on the crystal's structure and ground state.", "The measured crystal that matches it was made under high pressure, and may be only metastable at normal pressure.", "r²SCAN can choose the wrong magnetic order, or give one to a crystal that really has none."], "caution": "The crystal's structure or ground state is in some doubt; see the notes after the results.", "structure": {"cell": {"a": 11.91, "c": 12.81}, "sites": [["Ba", "18e", 0.3854, 0, 0.25], ["Cr", "6a", 0, 0, 0.25], ["Cr", "6b", 0, 0, 0], ["S", "36f", 0.0321, 0.1708, 0.3784]], "relaxed_in": "r²SCAN", "starting_structure": "a measured one from the Crystallography Open Database"}, "values": {"refractive_index_at_long_wavelengths": 2.49, "electronic_permittivity": 6.18, "refractive_index_at_589_nm": 2.74, "refractive_index_at_589_nm_by_polarisation": {"across c": 2.62, "along c": 2.97}, "birefringence_at_long_wavelengths": 0.175, "birefringence_at_589_nm": 0.35, "abbe_number": null, "onset_of_direct_absorption_at_1_per_μm_eV": 2.31, "onset_above_band_gap_eV": 0.2, "onset_of_direct_absorption_at_10_per_μm_eV": 2.47, "direct_absorption_at_589_nm_per_μm": 0, "efficiency_of_an_ideal_solar_cell_0.5_μm_thick_by_direct_absorption_percent": 15.6}, "ground_state": {"method": "r²SCAN", "program": "dft", "energy_above_hull_meV_per_atom": 26, "magnetic_order": "ferrimagnetic"}, "notes_on_the_results": {"notes": ["Every transition is moved up by 0.85 eV, which makes the least direct gap 2.18 eV, as in HSE06. The band gap in HSE06 is 2.11 eV, and without phonons nothing is absorbed between the two.", "The transition across r²SCAN's least direct gap, at Γ, is weak: its Kane energy 2|p|²/m is 0.09 eV, as a mean over polarisations (0.01 across c and 0.26 along c). Several states lie at each end, and the Kane energy is summed over those at one end. The first transition at that point whose mean Kane energy is 1 eV or more lies 0.36 eV higher.", "Some polarisation reaches 1 per μm at 2.21 eV, and at 2.38 eV all of them do, a spread of 0.17 eV. By axis, it is first reached at 2.38 eV across c and 2.21 eV along c.", "Up to 9 eV, the mean ε₂, smoothed, has peaks of 2.0 at 2.6 eV, 7.3 at 5.1 eV and 6.4 at 7.4 eV.", "The mean index rises by 0.1094 from 656 to 486 nm, for an Abbe number of 15.9, which doesn't count, since the crystal absorbs at or near those wavelengths.", "Sunlight (AM1.5G) offers 12.3 mA/cm² above the band gap of 2.11 eV, of which a film 500 nm thick on a mirror, with no reflection at its front, absorbs 9.4 by direct transitions. With only the radiative loss of a perfect absorber with that gap, a film's efficiency would be 15.6%.", "The remaining notes are on the crystal's structure and ground state.", "Without a U, the gap in r²SCAN of a compound with moments on an open d shell can be several times too narrow."]}, "run_times": {"this_property": ["HSE06 single point with band energies (22 atoms, 3×3×3 k-mesh, bands at 1 k-point, spin-polarised): 73 s on 16 vCPUs (AMD EPYC).", "r²SCAN single point with independent-particle optics, 2 runs (22 atoms, 108 k-points, spin-polarised): 44 s (1 k-point for the optics, 83 empty bands) and 24 min (147 empty bands) on 16 vCPUs (AMD EPYC).", "Together these used 7.0 vCPU-hours."]}}